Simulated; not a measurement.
{"formula": "ScNbAs2", "space_group": "R3m", "property": "electric field gradients and quadrupole couplings", "method": {"name": "r²SCAN", "program": "dft", "known_error": "In our tests on 74 crystals, 83 quadrupole couplings of various elements lay typically 10% from the measured ones, and within 25% four times in five, though small ones can be far off."}, "notes": ["The gradients are for atoms at rest. Vzz is the tensor's principal value of largest size. A coupling is the size of eQVzz/h, for the isotope's tabulated quadrupole moment Q (Stone, IAEA, INDC(NDS)-0833, 2021). A site's number counts its element's sites in the structure's order."], "caution": "Some of these results are doubtful; see the notes after them.", "values": {"sites": {"Sc": {"Vzz_1e21_V_per_m2": -0.54, "asymmetry": 0.0, "isotope": "45Sc", "quadrupole_coupling_size_MHz": 2.9, "highest_NQR_line_MHz": 0.621}, "Nb": {"Vzz_1e21_V_per_m2": -4.42, "asymmetry": 0.0, "isotope": "93Nb", "quadrupole_coupling_size_MHz": 34.2, "highest_NQR_line_MHz": 5.7}, "As1": {"Vzz_1e21_V_per_m2": -0.63, "asymmetry": 0.0, "Vzz_axis": "along c", "isotope": "75As", "quadrupole_coupling_size_MHz": 4.71, "highest_NQR_line_MHz": 2.35}, "As2": {"Vzz_1e21_V_per_m2": 1.91, "asymmetry": 0.0, "Vzz_axis": "along c", "isotope": "75As", "quadrupole_coupling_size_MHz": 14.4, "highest_NQR_line_MHz": 7.18}}}, "structure": {"cell": {"a": 3.678, "c": 19.472}, "sites": [["Sc", "3a", 0, 0, 0], ["Nb", "3a", 0, 0, 0.1727], ["As", "3a", 0, 0, 0.4233], ["As", "3a", 0, 0, 0.585]], "relaxed_in": "r²SCAN", "starting_structure": "a calculated one from the Alexandria database"}, "ground_state": {"method": "r²SCAN", "program": "dft", "energy_above_hull_meV_per_atom": 76, "magnetic_order": "none"}, "notes_on_the_results": {"notes": ["By Löwdin's projections, As1's p orbital along the axis of Vzz holds 1.30 electrons, and the two across it 1.27 each on average; As2's p orbital along the axis of Vzz holds 1.28 electrons, and the two across it 1.30 each on average. These counts move charge from anions to cations, so they compare only between sites with like neighbours, and to about 0.03 electron. In our tests an imbalance of under 0.2 electron followed the gradient poorly.", "At Sc and Nb, a coarser mesh of k-points may change the gradient by up to a quarter, or by 0.04 × 10²¹ V/m² where it is small."]}, "run_times": {"this_property": ["r²SCAN single point with electric field gradients (4 atoms, 13,500 k-points): 22 s on 16 vCPUs (AMD EPYC).", "r²SCAN single point with electric field gradients (4 atoms, 5,324 k-points): 28 s on 4 vCPUs (AMD EPYC).", "r²SCAN single point (4 atoms, 2,916 k-points): 43 s on 4 vCPUs (Intel Xeon).", "Together these used 11 vCPU-minutes."]}}